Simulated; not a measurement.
{"formula": "KHCO3", "space_group": "P2_1/c", "property": "Raman spectrum", "method": {"name": "harmonic modes at Γ, from force constants by displacements in r²SCAN+rVV10, and Born charges and Raman tensors by perturbation theory in r²SCAN, with Placzek's formula for a powder's areas at 532 nm and 300 K, off resonance", "program": "The DFT code, with our own scripts for the modes, their symmetries and their areas", "known_error": "In our tests on 40 insulators, half of 110 measured Raman lines were met within 1.4%, and nine in ten within 7%; the line of largest area was the one that is measured strongest in 8 of 10 crystals (whose spectra we took from memory), and no efficiency was set against a measured one."}, "notes": ["Strongest means of largest area. Widths aren't calculated, and a narrow line may stand taller.", "Only a few kinds of bond are examined in naming a mode's motion, so it may also stretch others.", "The remaining notes are on the crystal's structure and ground state.", "The gap in r²SCAN+rVV10 is typically 20 to 30% too narrow, by our tests."], "caution": "Some of these results are doubtful; see the notes after them.", "values": {"lines_allowed_by_symmetry": 36, "strongest_line_cm-1": 2738, "strongest_line_percent_of_area": 30, "strongest_line_efficiency_1e-9_per_cm_per_sr": 60, "total_efficiency_1e-9_per_cm_per_sr": 200, "lines": [{"frequency_cm-1": 37, "symmetry": "Ag", "area_percent_of_strongest": null, "kinetic_energy_and_motion": "O 58%, K 30%; shifts HCO₃ groups"}, {"frequency_cm-1": 43, "symmetry": "Bg", "area_percent_of_strongest": null, "kinetic_energy_and_motion": "K 45%, O 45%"}, {"frequency_cm-1": 81, "symmetry": "Bg", "area_percent_of_strongest": 25, "kinetic_energy_and_motion": "O 66%, K 22%; shifts HCO₃ groups"}, {"frequency_cm-1": 102, "symmetry": "Ag", "area_percent_of_strongest": "<1", "kinetic_energy_and_motion": "K 61%, O 35%"}, {"frequency_cm-1": 109, "symmetry": "Ag", "area_percent_of_strongest": "<1", "kinetic_energy_and_motion": "O 71%, K 26%; turns HCO₃ groups"}, {"frequency_cm-1": 116, "symmetry": "Bg", "area_percent_of_strongest": 47, "kinetic_energy_and_motion": "O 76%, K 21%; turns HCO₃ groups"}, {"frequency_cm-1": 123, "symmetry": "Bg", "area_percent_of_strongest": 2, "kinetic_energy_and_motion": "K 77%, O 19%"}, {"frequency_cm-1": 125, "symmetry": "Ag", "area_percent_of_strongest": 11, "kinetic_energy_and_motion": "O 62%, K 26%; shifts HCO₃ groups"}, {"frequency_cm-1": 143, "symmetry": "Ag", "area_percent_of_strongest": "<1", "kinetic_energy_and_motion": "K 67%, O 31%"}, {"frequency_cm-1": 148, "symmetry": "Bg", "area_percent_of_strongest": 7, "kinetic_energy_and_motion": "O 49%, K 47%"}, {"frequency_cm-1": 150, "symmetry": "Ag", "area_percent_of_strongest": 4, "kinetic_energy_and_motion": "K 70%, O 27%"}, {"frequency_cm-1": 173, "symmetry": "Bg", "area_percent_of_strongest": 1, "kinetic_energy_and_motion": "K 52%, O 39%"}, {"frequency_cm-1": 203, "symmetry": "Bg", "area_percent_of_strongest": "<1", "kinetic_energy_and_motion": "O 96%; turns HCO₃ groups"}, {"frequency_cm-1": 207, "symmetry": "Ag", "area_percent_of_strongest": 24, "kinetic_energy_and_motion": "O 91%; turns HCO₃ groups"}, {"frequency_cm-1": 235, "symmetry": "Ag", "area_percent_of_strongest": 1, "kinetic_energy_and_motion": "O 78%"}, {"frequency_cm-1": 239, "symmetry": "Bg", "area_percent_of_strongest": 5, "kinetic_energy_and_motion": "O 80%; turns HCO₃ groups"}, {"frequency_cm-1": 240, "symmetry": "Ag", "area_percent_of_strongest": "<1", "kinetic_energy_and_motion": "O 78%, C 18%; shifts HCO₃ groups"}, {"frequency_cm-1": 264, "symmetry": "Bg", "area_percent_of_strongest": "<1", "kinetic_energy_and_motion": "O 60%, K 20%, C 19%; shifts HCO₃ groups"}, {"frequency_cm-1": 641, "symmetry": "Ag", "area_percent_of_strongest": 9, "kinetic_energy_and_motion": "O 83%; bends HCO₃ groups"}, {"frequency_cm-1": 642, "symmetry": "Bg", "area_percent_of_strongest": "<1", "kinetic_energy_and_motion": "O 83%; bends HCO₃ groups"}, {"frequency_cm-1": 677, "symmetry": "Ag", "area_percent_of_strongest": 4, "kinetic_energy_and_motion": "O 94%; bends HCO₃ groups"}, {"frequency_cm-1": 678, "symmetry": "Bg", "area_percent_of_strongest": 2, "kinetic_energy_and_motion": "O 94%; bends HCO₃ groups"}, {"frequency_cm-1": 821, "symmetry": "Ag", "area_percent_of_strongest": "<1", "kinetic_energy_and_motion": "C 80%, O 20%; bends HCO₃ groups"}, {"frequency_cm-1": 822, "symmetry": "Bg", "area_percent_of_strongest": "<1", "kinetic_energy_and_motion": "C 80%, O 20%; bends HCO₃ groups"}, {"frequency_cm-1": 988, "symmetry": "Ag", "area_percent_of_strongest": "<1", "kinetic_energy_and_motion": "H 96%; bends HCO₃ groups"}, {"frequency_cm-1": 988, "symmetry": "Bg", "area_percent_of_strongest": "<1", "kinetic_energy_and_motion": "H 96%; bends HCO₃ groups"}, {"frequency_cm-1": 1045, "symmetry": "Bg", "area_percent_of_strongest": "<1", "kinetic_energy_and_motion": "O 88%; stretches C–O"}, {"frequency_cm-1": 1045, "symmetry": "Ag", "area_percent_of_strongest": 33, "kinetic_energy_and_motion": "O 88%; stretches C–O"}, {"frequency_cm-1": 1308, "symmetry": "Ag", "area_percent_of_strongest": 44, "kinetic_energy_and_motion": "C 61%, O 37%; stretches C–O symmetrically"}, {"frequency_cm-1": 1309, "symmetry": "Bg", "area_percent_of_strongest": "<1", "kinetic_energy_and_motion": "C 61%, O 38%; stretches C–O"}, {"frequency_cm-1": 1489, "symmetry": "Ag", "area_percent_of_strongest": 1, "kinetic_energy_and_motion": "H 67%, O 18%; bends HCO₃ groups"}, {"frequency_cm-1": 1495, "symmetry": "Bg", "area_percent_of_strongest": "<1", "kinetic_energy_and_motion": "H 71%, O 17%; bends HCO₃ groups"}, {"frequency_cm-1": 1691, "symmetry": "Ag", "area_percent_of_strongest": 2, "kinetic_energy_and_motion": "C 57%, H 25%, O 18%; stretches C–O antisymmetrically"}, {"frequency_cm-1": 1710, "symmetry": "Bg", "area_percent_of_strongest": "<1", "kinetic_energy_and_motion": "C 60%, H 21%, O 19%; stretches C–O antisymmetrically"}, {"frequency_cm-1": 2737, "symmetry": "Bg", "area_percent_of_strongest": "<1", "kinetic_energy_and_motion": "H 91%; stretches O–H"}, {"frequency_cm-1": 2738, "symmetry": "Ag", "area_percent_of_strongest": 100, "kinetic_energy_and_motion": "H 91%; stretches O–H"}], "optical_modes_by_where_symmetry_allows_them": {"Raman": "18Ag + 18Bg", "infrared": "17Au + 16Bu"}, "mean_electronic_permittivity": 2.24}, "structure": {"cell": {"a": 3.62, "b": 5.572, "c": 14.984, "beta": 105.48}, "sites": [["K", "4e", 0.0364, 0.0363, 0.166], ["H", "4e", 0.4818, 0.6948, 0.014], ["C", "4e", 0.3761, 0.5266, 0.1182], ["O", "4e", 0.2816, 0.5473, 0.1923], ["O", "4e", 0.4213, 0.7328, 0.0748], ["O", "4e", 0.4321, 0.1703, 0.5816]], "relaxed_in": "r²SCAN+rVV10", "starting_structure": "a measured one, of the deuterated compound, from the Crystallography Open Database"}, "ground_state": {"method": "r²SCAN+rVV10", "program": "dft", "energy_above_hull_meV_per_atom": 0, "magnetic_order": "none"}, "notes_on_the_results": {"notes": ["Its lines under 50 cm⁻¹ aren't counted among the strongest, in the shares or in the efficiencies. They lie close to the laser's own line, and their areas go nearly as the inverse square of an unsure frequency. As calculated, and in percent of the strongest line above 50 cm⁻¹, those areas are 11 at 37 and under 1 at 43 cm⁻¹.", "In the vibration at 2738 cm⁻¹, with the largest move of an atom taken as 0.1 Å, the first-order changes of length include +0.11 Å for O–H (1.02 Å long).", "For the three strongest lines above 50 cm⁻¹, the sites with at least 15% of the kinetic energy are: H (91%) in the Ag line at 2738 cm⁻¹; O2 (45%), O3 (31%) and K (21%) in the Bg line at 116 cm⁻¹; C (61%) and O3 (22%) in the Ag line at 1308 cm⁻¹. An element's sites are numbered in the structure's order.", "A separate calculation of its harmonic spectrum, by frozen waves, found no imaginary mode at its own wavevectors.", "The remaining notes are on the crystal's structure and ground state.", "Its volume ends 5% smaller than in the measured structure from which it began. The calculation leaves out thermal and zero-point expansion."]}, "run_times": {"this_property": ["r²SCAN+rVV10 finite-difference Γ-point phonons with their ground state (24 atoms, 30 k-points): 2.1 min on 16 vCPUs (Intel Xeon).", "r²SCAN DFPT permittivity and Born charges with their ground state (24 atoms, 30 k-points, further k-points of its own for the field's response): 15 s on 16 vCPUs (AMD EPYC).", "r²SCAN DFPT Raman tensors and χ⁽²⁾ with their ground state (24 atoms, 30 k-points, 48-point k-mesh for the density and further k-points of its own for the field's response): 62 s on 16 vCPUs (Intel Xeon).", "Together these used 54 vCPU-minutes."]}}